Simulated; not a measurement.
{"formula": "Ho2NBrCl2", "space_group": "C2/m", "property": "relaxed structure and formation energy", "method": {"name": "r²SCAN+rVV10", "program": "our DFT code"}, "notes": ["A learned potential took the relaxation's first steps, and DFT finished it. No distortion of lower symmetry was looked for, except any that an order of spins or orbitals brings, so the crystal may be unstable against one.", "The hull is built from a list of measured and predicted phases of these elements, in the same method. Most of those were relaxed by a learned potential and then loosely by DFT, which in a few left the potential's cell as it was.", "A label such as Ho1 counts that element's sites, in the structure's order.", "Our list of phases has no other structure of this formula, so none was compared.", "Ho is calculated as trivalent, with its 4f electrons held in the core, so their moment and levels are left out. Its PAW file is pslibrary's, regenerated with an added f projector that was set by agreement with VASP.", "Holding 4f in the core leaves false steps in formation energy from one lanthanide to the next. The energy above the hull mostly cancels these steps. A frozen 4f shell overstates the lanthanides' contraction. In our r²SCAN tests against measured cells, insulators' volumes were typically 2% too large with Pr or Nd and 1 to 2% too small with Dy to Tm, against 0.5% too large with Y, La or Lu.", "The gap in r²SCAN+rVV10 is usually too narrow, but the 4f levels that are left out, above all Pr's and Tb's, can really lie inside a wide gap, and make the real one narrower still."], "values": {"formation_energy_eV_per_atom": -2.415, "energy_above_hull_meV_per_atom": 3, "band_gap_eV": 2.11, "gap_is_direct": false, "least_direct_gap_eV": 2.74, "density_g_per_cm3": 6.13, "volume_Å3_per_atom": 22.34, "magnetic_order_without_4f_moments": "none", "dimensions_of_bonding": 3, "is_polar": false, "nearest_neighbours_Å": {"Ho–N": 2.21, "Ho–Cl": 2.71, "Ho–Br": 2.86}, "neighbours": {"Ho1": "2 N at 2.21 and 2.22 Å (83° apart), 3 Cl (2 at 2.71 and 1 at 3.42 Å), 2 Br at 2.86 Å and 1 Ho at 3.32 Å", "Ho2": "2 N at 2.27 Å (113° apart), 4 Cl (1 at 2.73, 1 at 2.81 and 2 at 2.84 Å) and 1 Br at 2.90 Å", "N": "4 Ho (1 at 2.21, 1 at 2.22 and 2 at 2.27 Å)", "Br": "3 Ho (2 at 2.86 and 1 at 2.90 Å)", "Cl1": "3 Ho (1 at 2.73 and 2 at 2.84 Å)", "Cl2": "4 Ho (2 at 2.71, 1 at 2.81 and 1 at 3.42 Å)"}, "lowest_mixture_of_other_formulas": [{"formula": "Ho2NCl3", "space_group": "Pbcn", "share_of_atoms": 0.667, "formation_energy_eV_per_atom": -2.553, "structure_is_by_analogy": true}, {"formula": "Ho2NBr3", "space_group": "P-1", "share_of_atoms": 0.333, "formation_energy_eV_per_atom": -2.148, "structure_is_by_analogy": true}], "energy_above_that_mixture_meV_per_atom": 3}, "structure": {"cell": {"a": 15.809, "b": 3.79, "c": 10.275, "beta": 119.41}, "sites": [["Ho", "4i", 0.0856, 0, 0.4507], ["Ho", "4i", 0.3639, 0, 0.2053], ["N", "4i", 0.0746, 0, 0.6583], ["Br", "4i", 0.4479, 0, 0.7786], ["Cl", "4i", 0.1673, 0, 0.0204], ["Cl", "4i", 0.2799, 0, 0.3909]], "relaxed_in": "r²SCAN+rVV10", "before_relaxation": {"source": "a calculated one from the Open Quantum Materials Database", "space_group": "C2/m", "cell": {"a": 17.564, "b": 3.81, "c": 11.114, "beta": 124.67}, "sites": [["Ho", "4i", 0.0781, 0, 0.4612], ["Ho", "4i", 0.3631, 0, 0.207], ["N", "4i", 0.075, 0, 0.6584], ["Br", "4i", 0.4584, 0, 0.761], ["Cl", "4i", 0.1737, 0, 0.0135], ["Cl", "4i", 0.2908, 0, 0.3822]]}}, "notes_on_the_results": {"notes": ["Through its 2 N, 2 Br and 3 Cl, Ho1 shares edges with 9 Ho, and a corner with 1 Ho. Through its 2 N, 1 Br and 4 Cl, Ho2 shares edges with 8 Ho, and a corner with 1 Ho.", "The crystal's strongest bonds, judged by their lengths, formed layers before its relaxation, and now form a three-dimensional network. A bond that joins them, Ho–Cl, has shortened from 4.30 to 3.42 Å.", "The formation energy is relative to hcp Ho (taken without spin, though weak 5d moments would lower that metal by about 20 meV per atom in r²SCAN with 4f frozen), N₂ molecules, solid Br₂ and Cl₂ molecules.", "No moments survive from a start with parallel spins.", "The band gap is indirect, from the zone-boundary point k = (0.5, 0.5, 0) to the zone-boundary point k = (1, 0, 0). The least direct gap lies at the zone-boundary point k = (1, 0, 0). Here k is in the reciprocal axes of the conventional cell."], "on_the_method": {"known_error": "On compounds with a large volume per atom in our tests, it missed measured formation enthalpies by 0.06 eV per atom and volumes by 1.7% on average. Its competing phases and elements may have used any of our builds. Put on one zero, their energies agreed within 0.13 meV per atom in nine of ten, but about one magnetic run in fifty ended in another state."}}, "run_times": {"relaxation_and_ground_state": ["The learned potential PET-OMat, first guess at the structure, which DFT may not use (12 atoms): 14 s on 4 vCPUs (AMD EPYC).", "Our DFT code, r²SCAN+rVV10 single point (12 atoms, 40 k-points, spin-polarised): 23 s on 4 vCPUs (Intel Xeon).", "Our DFT code, r²SCAN+rVV10 relaxation, 3 runs (12 atoms): from 7 s (40 k-points, 2 steps) to 19 s (144 k-points, 2 steps) on 16 vCPUs (Intel Xeon), summing to 38 s.", "Our DFT code, r²SCAN+rVV10 single point with band energies, 2 runs (12 atoms, 40 k-points): 12 s (bands at 99 k-points) and 14 s (bands at 53 k-points) on 16 vCPUs (Intel Xeon).", "Our DFT code, r²SCAN+rVV10 single point with band energies (12 atoms, 40 k-points, bands at 25 k-points): 28 s on 4 vCPUs (Intel Xeon).", "Together these used 21 vCPU-minutes."]}}